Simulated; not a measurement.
{"formula": "Rh6ZnIn5", "space_group": "Cmmm", "property": "orbital make-up of the electronic states", "method": {"name": "r²SCAN, with Löwdin's projections of the states", "program": "our DFT code", "known_error": "In our tests on 61 crystals, our DFT code and VASP agreed within 0.05 eV on a centre and 1 point on a share nine times in ten, but another choice of orbitals often changes a share by 10 to 60% of itself, and typically moves a centre by 0.1 eV, or by 0.3 for an early metal's d and 0.7 for a metal's p."}, "notes": ["Our DFT code projects the states on free atoms' orbitals, made orthogonal by Löwdin's method, and our own script averages over energy, so counts and shares are approximate.", "A shell's centre is the mean energy of the middle 80% of its filled states, over all its element's atoms, and its marks are the means around their 10% and 90% points. Its count includes its share of the bonds, so a formally empty shell has one too.", "In our tests against measurement (in arXiv:1505.05245 and arXiv:2007.11150), r²SCAN put the d states of Zn and Cd 1.6 to 3.2 eV too high.", "Energies are from the Fermi level, and states are counted down to −12 eV, or −17 for Zn 3d, In 5s and In 5p. A shell may have gaps between its marks, so its centre is a mean and needn't be a level. Weight in a distant band can pull a mark far out, and the centre too.", "Densities of states are of both spins, and are converged to about 5%, except beside narrow peaks and in dips. Those at the Fermi level are averaged over about 0.1 eV, so beside a steep edge they take in its tail.", "The rest of the states lies in shells that aren't named, such as most elements' outer s, or in no orbital, as between the atoms. Most metals' empty p shells aren't projected on, so their neighbours' counts and shares take in part of that weight.", "These states are calculated without spin–orbit coupling, which would split In 5p."], "values": {"filled_shells": {"Rh 4d": {"electrons_per_atom": 8.5, "centre_eV": -2.55, "lower_mark_eV": -4.6, "upper_mark_eV": -1.3}, "Zn 3d": {"electrons_per_atom": 10.0, "centre_eV": -7.32, "lower_mark_eV": -7.5, "upper_mark_eV": -6.8}, "In 5s": {"electrons_per_atom": 1.0, "centre_eV": -7.03, "lower_mark_eV": -9.2, "upper_mark_eV": -4.3}, "In 5p": {"electrons_per_atom": 2.0, "centre_eV": -4.25, "lower_mark_eV": -7.8, "upper_mark_eV": -1.6}}, "states_at_the_fermi_level_per_eV_per_atom": 0.21, "mean_states_per_eV_per_atom_in_ranges_from_the_fermi_level": {"−1.5 to 0 eV": 0.53, "−0.3 to 0 eV": 0.18, "0 to 0.3 eV": 0.41, "0 to 1.5 eV": 0.43}, "shares_at_the_fermi_level_percent": {"Rh 4d": 65, "In 5p": 26, "In 5s": 2, "the rest": 8}, "states_at_the_fermi_level_per_eV_per_atom_of_its_element": {"Rh 4d": 0.28, "Zn 3d": 0.006, "In 5s": 0.01, "In 5p": 0.13}}, "structure": {"cell": {"a": 4.483, "b": 13.445, "c": 6.343}, "sites": [["Rh", "4k", 0, 0, 0.2459], ["Rh", "8n", 0, 0.3354, 0.2463], ["Zn", "2b", 0.5, 0, 0], ["In", "2c", 0.5, 0, 0.5], ["In", "4i", 0, 0.1644, 0], ["In", "4j", 0, 0.1673, 0.5]], "relaxed_in": "r²SCAN", "starting_structure": "a calculated one from the Alexandria database"}, "ground_state": {"method": "r²SCAN", "program": "our DFT code", "energy_above_hull_meV_per_atom": 0, "magnetic_order": "none"}, "notes_on_the_results": {"notes": ["Within 1.5 eV of the Fermi level the density of states, per eV and atom and averaged over about 0.1 eV, is highest (2.01) at the lower end of that range. Within 1.5 eV of the Fermi level it is lowest (0.17) at −0.25 eV."]}, "run_times": {"this_property": ["Our DFT code, r²SCAN single point with density of states (12 atoms, 384 k-points, 2,816-point k-mesh for the density of states): 55 s on 16 vCPUs (AMD EPYC)."]}}